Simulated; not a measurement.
{"material": "Co(0001) on Mo₂N(001) (anti-anatase structure)", "family": "metal films on ceramics with which they would react", "design": {"metal": "Co(0001)", "substrate": "Mo2N(001)"}, "interface": "Co(0001) on Mo₂N(001) (anti-anatase structure)", "metal_structure": "hcp", "model": "A clean film on a clean face, at 0 K. It is strained to a common cell with at least six of its atoms to a layer, and never to a smaller one or a multiple of that, even where the two lattices match, so it usually meets the face at many different sites. The work of adhesion is the work to part them, or twice the metal's surface energy if that is less. The contact angle follows from it by the Young–Dupré equation.", "method": "r²SCAN+rVV10 with PAW at 450 eV, in the DFT code. The learned potential PET-MAD searched for the face's reconstruction and the film's placing, and DFT relaxed the lowest that it found, with the ceramic's lower half held and the film's outer layers rigid. There is no dipole correction. Each material's crystal and surface energy, and an insulator's band edges, were calculated once beforehand, and aren't among this design's timed runs.", "check_against_measurements": {"summary": "This method failed its check. On 45 pairs that would react, changes in the work of adhesion were 1.3 J/m² from those of liquid drops, mostly read at second hand, where 0.45 was allowed and predicting none gives 0.94. Under half of the large changes had the right sign. The drops' works were divided by 0.78, for temperature. A real drop lies on the products of its reaction, while this film lies on the unreacted crystal. The angle was not scored, and the height and any barrier are unchecked.", "properties": {}}, "warnings": ["The pair was screened for reactions by a potential with no spin, which can miss this metal's."], "work_of_adhesion_J_per_m2": 3.63, "work_to_part_J_per_m2": 3.63, "work_to_part_before_sides_relax_J_per_m2": 4.24, "work_to_part_by_PET_MAD_J_per_m2": 3.95, "given_back_as_sides_relax_J_per_m2": {"film": 0.22, "ceramic": 0.39}, "contact_angle_degrees": 65, "metal_surface_energy_J_per_m2": 2.55, "ceramic_surface_energy_mean_of_both_faces_J_per_m2": 2.3, "first_layer_above_highest_ceramic_atom_angstrom": 2.14, "first_layer_to_nearest_ceramic_atom": {"Co–Mo": {"least_angstrom": 2.45, "mean_angstrom": 2.58, "film_atoms": 14, "film_atoms_near_the_least": 14, "near_means_within_angstrom": 0.35}, "Co–N": {"least_angstrom": 1.99, "mean_angstrom": 2.78, "film_atoms": 14, "film_atoms_near_the_least": 3, "near_means_within_angstrom": 0.35}}, "in_the_top_angstrom_of_a_cell_of_the_bare_face": "1 N and 2 Mo", "area_angstrom2": 72.2, "film_principal_strains": [-0.0049, -0.0151], "angle_as_laid_between_film_shortest_in_plane_bond_and_face_shortest_repeat_degrees": 0.0, "k_mesh": [6, 2, 1], "crystals": ["Mo₂N is indexed in I41/amd, with a = 4.248 Å, c = 7.903 Å, as DFT relaxed it. It started from the Crystallography Open Database's entry 1541975, which PET-MAD relaxed first."], "structure_relaxed_by_PET_MAD": {"cell_angstrom": [[4.248, 0.0, 0.0], [0.0, 16.991, 0.0], [0.0, 0.0, 29.227]], "elements": ["Mo", "Mo", "Mo", "Mo", "N", "N", "N", "N", "Mo", "Mo", "Mo", "Mo", "Mo", "Mo", "Mo", "Mo", "N", "N", "N", "N", "Mo", "Mo", "Mo", "Mo", "Mo", "Mo", "Mo", "Mo", "N", "N", "N", "N", "Mo", "Mo", "Mo", "Mo", "Mo", "Mo", "Mo", "Mo", "N", "N", "N", "N", "Mo", "Mo", "Mo", "Mo", "Mo", "Mo", "Mo", "Mo", "N", "N", "N", "N", "Mo", "Mo", "Mo", "Mo", "Mo", "Mo", "Mo", "Mo", "N", "N", "N", "N", "Mo", "Mo", "Mo", "Mo", "Co", "Co", "Co", "Co", "Co", "Co", "Co", "Co", "Co", "Co", "Co", "Co", "Co", "Co", "Co", "Co", "Co", "Co", "Co", "Co", "Co", "Co", "Co", "Co", "Co", "Co", "Co", "Co", "Co", "Co", "Co", "Co", "Co", "Co", "Co", "Co", "Co", "Co", "Co", "Co", "Co", "Co", "Co", "Co", "Co", "Co", "Co", "Co", "Co", "Co", "Co", "Co", "Co", "Co", "Co", "Co"], "positions_angstrom": [[0.012, 0.001, 5.77], [0.012, 4.249, 5.77], [0.012, 8.496, 5.77], [0.012, 12.744, 5.77], [4.247, 2.123, 5.5], [4.247, 6.371, 5.5], [4.247, 10.618, 5.5], [4.247, 14.866, 5.5], [2.124, 2.125, 5.861], [2.124, 6.373, 5.861], [2.124, 10.621, 5.861], [2.124, 14.868, 5.861], [2.127, 16.989, 7.546], [2.127, 4.246, 7.546], [2.127, 8.494, 7.546], [2.127, 12.741, 7.546], [4.247, 16.99, 7.765], [4.247, 4.247, 7.765], [4.247, 8.495, 7.765], [4.247, 12.742, 7.765], [4.241, 2.124, 7.66], [4.241, 6.371, 7.66], [4.241, 10.619, 7.66], [4.241, 14.867, 7.66], [2.124, 2.124, 9.612], [2.124, 6.372, 9.612], [2.124, 10.619, 9.612], [2.124, 14.867, 9.612], [2.124, 0.0, 9.722], [2.124, 4.248, 9.722], [2.124, 8.496, 9.722], [2.124, 12.743, 9.722], [0.0, 0.0, 9.832], [0.0, 4.248, 9.832], [0.0, 8.496, 9.832], [0.0, 12.743, 9.832], [-0.0, 2.13, 11.502], [-0.0, 6.367, 11.502], [0.008, 10.613, 11.496], [0.008, 14.873, 11.496], [2.111, 2.119, 11.699], [2.112, 6.356, 11.7], [2.123, 10.593, 11.691], [2.122, 14.871, 11.692], [2.154, 0.006, 11.813], [2.156, 4.241, 11.82], [2.155, 8.475, 11.813], [2.138, 12.736, 11.796], [4.214, -0.006, 13.739], [4.172, 4.243, 13.705], [4.212, 8.491, 13.741], [4.29, 12.738, 13.424], [0.007, 2.112, 13.565], [0.008, 6.366, 13.566], [0.035, 10.606, 13.566], [0.035, 14.864, 13.565], [2.158, 2.095, 13.834], [2.158, 6.385, 13.834], [2.158, 10.565, 13.813], [2.158, 14.908, 13.814], [2.122, 16.927, 15.66], [2.078, 4.246, 15.692], [2.122, 8.558, 15.661], [2.26, 12.743, 15.734], [-0.02, -0.013, 15.871], [-0.044, 4.239, 15.804], [-0.018, 8.495, 15.872], [0.154, 12.739, 15.435], [4.417, 2.089, 15.684], [4.418, 6.393, 15.686], [4.322, 10.66, 15.682], [4.323, 14.816, 15.68], [3.635, 4.241, 17.671], [5.736, 3.01, 17.842], [3.558, 6.661, 17.924], [5.738, 5.47, 17.841], [3.638, 9.083, 17.652], [5.713, 7.819, 17.888], [3.548, 11.558, 17.847], [5.737, 10.326, 17.757], [3.548, 13.915, 17.848], [5.685, 12.735, 17.94], [3.635, 16.387, 17.651], [5.735, 15.144, 17.758], [3.557, 18.811, 17.924], [5.714, 17.652, 17.887], [4.292, 5.438, 19.773], [6.442, 4.24, 19.778], [4.278, 7.896, 19.789], [6.39, 6.66, 19.822], [4.298, 10.291, 19.743], [6.434, 9.094, 19.752], [4.256, 12.735, 19.81], [6.397, 11.505, 19.794], [4.298, 15.18, 19.743], [6.397, 13.964, 19.795], [4.278, 17.574, 19.79], [6.434, 16.376, 19.752], [4.293, 3.041, 19.772], [6.389, 18.81, 19.822], [3.576, 4.24, 21.723], [5.7, 3.026, 21.723], [3.576, 6.667, 21.723], [5.7, 5.454, 21.723], [3.576, 9.094, 21.723], [5.7, 7.881, 21.723], [3.576, 11.522, 21.723], [5.7, 10.308, 21.723], [3.576, 13.949, 21.723], [5.7, 12.735, 21.723], [3.576, 16.376, 21.723], [5.7, 15.163, 21.723], [3.576, 18.804, 21.723], [5.7, 17.59, 21.723], [4.284, 5.454, 23.727], [6.408, 4.24, 23.727], [4.284, 7.881, 23.727], [6.408, 6.667, 23.727], [4.284, 10.308, 23.727], [6.408, 9.094, 23.727], [4.284, 12.735, 23.727], [6.408, 11.522, 23.727], [4.284, 15.163, 23.727], [6.408, 13.949, 23.727], [4.284, 17.59, 23.727], [6.408, 16.376, 23.727], [4.284, 3.026, 23.727], [6.408, 18.804, 23.727]]}, "structure_relaxed_by_DFT": {"cell_angstrom": [[4.248, 0.0, 0.0], [0.0, 16.991, 0.0], [0.0, 0.0, 29.227]], "elements": ["Mo", "Mo", "Mo", "Mo", "N", "N", "N", "N", "Mo", "Mo", "Mo", "Mo", "Mo", "Mo", "Mo", "Mo", "N", "N", "N", "N", "Mo", "Mo", "Mo", "Mo", "Mo", "Mo", "Mo", "Mo", "N", "N", "N", "N", "Mo", "Mo", "Mo", "Mo", "Mo", "Mo", "Mo", "Mo", "N", "N", "N", "N", "Mo", "Mo", "Mo", "Mo", "Mo", "Mo", "Mo", "Mo", "N", "N", "N", "N", "Mo", "Mo", "Mo", "Mo", "Mo", "Mo", "Mo", "Mo", "N", "N", "N", "N", "Mo", "Mo", "Mo", "Mo", "Co", "Co", "Co", "Co", "Co", "Co", "Co", "Co", "Co", "Co", "Co", "Co", "Co", "Co", "Co", "Co", "Co", "Co", "Co", "Co", "Co", "Co", "Co", "Co", "Co", "Co", "Co", "Co", "Co", "Co", "Co", "Co", "Co", "Co", "Co", "Co", "Co", "Co", "Co", "Co", "Co", "Co", "Co", "Co", "Co", "Co", "Co", "Co", "Co", "Co", "Co", "Co", "Co", "Co", "Co", "Co"], "positions_angstrom": [[0.012, 0.001, 5.77], [0.012, 4.249, 5.77], [0.012, 8.496, 5.77], [0.012, 12.744, 5.77], [4.247, 2.123, 5.5], [4.247, 6.371, 5.5], [4.247, 10.618, 5.5], [4.247, 14.866, 5.5], [2.124, 2.125, 5.861], [2.124, 6.373, 5.861], [2.124, 10.621, 5.861], [2.124, 14.868, 5.861], [2.127, 16.989, 7.546], [2.127, 4.246, 7.546], [2.127, 8.494, 7.546], [2.127, 12.741, 7.546], [4.247, 16.99, 7.765], [4.247, 4.247, 7.765], [4.247, 8.495, 7.765], [4.247, 12.742, 7.765], [4.241, 2.124, 7.66], [4.241, 6.371, 7.66], [4.241, 10.619, 7.66], [4.241, 14.867, 7.66], [2.124, 2.124, 9.612], [2.124, 6.372, 9.612], [2.124, 10.619, 9.612], [2.124, 14.867, 9.612], [2.124, 0.0, 9.722], [2.124, 4.248, 9.722], [2.124, 8.496, 9.722], [2.124, 12.743, 9.722], [0.0, 0.0, 9.832], [0.0, 4.248, 9.832], [0.0, 8.496, 9.832], [0.0, 12.743, 9.832], [-0.007, 2.12, 11.52], [-0.007, 6.376, 11.52], [-0.003, 10.62, 11.485], [-0.004, 14.865, 11.486], [2.11, 2.108, 11.717], [2.11, 6.358, 11.718], [2.116, 10.608, 11.711], [2.116, 14.851, 11.711], [2.125, -0.005, 11.801], [2.122, 4.238, 11.802], [2.124, 8.481, 11.8], [2.107, 12.734, 11.798], [4.205, -0.015, 13.599], [4.199, 4.238, 13.578], [4.207, 8.493, 13.599], [4.23, 12.735, 13.651], [-0.011, 2.113, 13.599], [-0.011, 6.36, 13.599], [-0.001, 10.61, 13.539], [-0.001, 14.855, 13.54], [2.144, 2.119, 13.85], [2.144, 6.374, 13.851], [2.134, 10.622, 13.829], [2.134, 14.858, 13.828], [2.087, 16.958, 15.613], [2.059, 4.244, 15.626], [2.088, 8.518, 15.611], [2.138, 12.735, 15.631], [-0.068, -0.017, 15.679], [-0.109, 4.247, 15.652], [-0.07, 8.512, 15.68], [0.016, 12.741, 15.739], [4.396, 2.117, 15.727], [4.395, 6.379, 15.727], [4.323, 10.628, 15.629], [4.324, 14.856, 15.629], [3.814, 4.25, 17.616], [5.906, 3.006, 17.898], [3.688, 6.667, 18.056], [5.906, 5.492, 17.897], [3.786, 9.051, 17.702], [5.87, 7.83, 17.984], [3.737, 11.551, 17.963], [5.923, 10.339, 17.735], [3.737, 13.94, 17.963], [5.852, 12.746, 18.076], [3.787, 16.44, 17.701], [5.924, 15.153, 17.736], [3.689, 18.824, 18.056], [5.871, 17.66, 17.983], [4.473, 5.437, 19.871], [6.624, 4.249, 19.819], [4.448, 7.908, 19.902], [6.559, 6.673, 19.978], [4.48, 10.297, 19.798], [6.606, 9.111, 19.824], [4.432, 12.745, 19.954], [6.576, 11.509, 19.911], [4.48, 15.193, 19.798], [6.576, 13.982, 19.911], [4.449, 17.582, 19.901], [6.606, 16.379, 19.825], [4.473, 3.062, 19.871], [6.559, 18.817, 19.978], [3.718, 4.249, 21.946], [5.842, 3.036, 21.946], [3.718, 6.677, 21.946], [5.842, 5.463, 21.946], [3.718, 9.104, 21.946], [5.842, 7.89, 21.946], [3.718, 11.531, 21.946], [5.842, 10.318, 21.946], [3.718, 13.958, 21.946], [5.842, 12.745, 21.946], [3.718, 16.386, 21.946], [5.842, 15.172, 21.946], [3.718, 18.813, 21.946], [5.842, 17.6, 21.946], [4.426, 5.463, 23.95], [6.55, 4.249, 23.95], [4.426, 7.89, 23.95], [6.55, 6.677, 23.95], [4.426, 10.318, 23.95], [6.55, 9.104, 23.95], [4.426, 12.745, 23.95], [6.55, 11.531, 23.95], [4.426, 15.172, 23.95], [6.55, 13.959, 23.95], [4.426, 17.6, 23.95], [6.55, 16.386, 23.95], [4.426, 3.036, 23.95], [6.55, 18.813, 23.95]]}, "notes_on_the_results": {"warnings": ["By PET-MAD's energies of known phases, these two would react, by 0.15 eV an atom. This is their contact before any new phase has grown."]}, "run_times": ["search of a film's placings with PET-MAD (128 atoms): 56 s on 16 vCPUs (Intel Xeon).", "r²SCAN+rVV10 relaxation of a slab (128 atoms): 2,249 s on 60 vCPUs (Intel Xeon).", "r²SCAN+rVV10 relaxation of a slab, 4 runs (56 to 72 atoms): 284 to 1,289 s each on 16 vCPUs (AMD EPYC, Intel Xeon)."]}